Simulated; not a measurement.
{"formula": "BiO(NO3)", "space_group": "Pcca", "property": "point defect", "of": {"defect": "Mg on Bi's site"}, "method": {"name": "r²SCAN+rVV10 supercell at one k-point, searched from several starting structures in PBEsol, corrected for its size, and set against HSE06's band edges", "program": "VASP 6.6.1, with our DFT code for the band edges and the permittivity, and pydefect 0.10.1 for the correction", "known_error": "Twenty-four acceptors' levels were 0.26 eV from measured ones on average, and mostly too deep; formation energies were 0.5 eV off for Schottky and Frenkel pairs, nearly all in halides, and a like calculation of neutral oxygen vacancies was 0.8 eV off."}, "notes": ["Charges from +3 to −1 were calculated, in a supercell of 96 atoms whose images lie 11.3 Å apart. There, at one mean-value k-point, away from Γ, VASP relaxed 17 defect structures with PBEsol, and then, with r²SCAN+rVV10, the best at each charge that the defect held. A relaxation stops, often at its first step in the second functional, once it is predicted to gain under 4 meV more in the first or 8 meV in the second, and that gain is counted. One that runs out of steps may have up to 50 meV left. The size correction (after Kumagai and Oba) uses a static permittivity of 11 to 44 by axis.", "Only the nearest neighbours are listed, so longer bonds may be left out.", "The remaining notes are on the crystal's structure and ground state.", "Without spin–orbit coupling, a wide gap in r²SCAN+rVV10 of an oxide of Bi is typically within about 10% of the measured edge of absorption.", "With spin–orbit coupling a gap in r²SCAN+rVV10 is usually too narrow, so it needn't be nearer the real one than the gap without."], "caution": "Some of these results are doubtful; see the notes after them.", "structure": {"cell": {"a": 5.63, "b": 9.223, "c": 5.646}, "sites": [["Bi", "4c", 0, 0.1321, 0.25], ["N", "4c", 0, 0.6366, 0.25], ["O", "4c", 0, 0.5067, 0.25], ["O", "4d", 0.25, 0, 0.0141], ["O", "8f", 0.1351, 0.2896, 0.8878]], "relaxed_in": "r²SCAN+rVV10", "starting_structure": "a guess, made by putting other elements into another crystal's structure, and relaxing or resizing it with learned potentials"}, "values": {"stable_charges": null, "transition_levels": null, "formation_energy_with_fermi_level_at_valence_band_top_eV": null, "formation_energy_with_fermi_level_in_mid_gap_eV": null}, "ground_state": {"method": "r²SCAN+rVV10", "program": "our DFT code", "energy_above_hull_meV_per_atom": 0, "magnetic_order": "none"}, "notes_on_the_results": {"notes": ["The band edges are HSE06's, by our DFT code, 4.1 eV apart. Aligned by the mean electrostatic potential, HSE06's valence-band top lies 0.66 eV below r²SCAN+rVV10's, and its conduction-band bottom 0.40 eV above r²SCAN+rVV10's, whose gap is 3.03 eV with the supercell's settings. These values leave out spin–orbit coupling, which narrows the ground state's gap by 0.60 eV. Unless it is said below, a deep level stays put while those edges move, so its depth changes by that edge's shift.", "The defect's levels aren't settled, since at a charge of +2 and 0 a run didn't finish or didn't settle.", "The study goes on without counting those runs of the defect, so none of the numbers below is settled. As the Fermi level rises through the gap, the defect's charge goes from +2 to 0, then −1. (+2/0) lies 0.75 eV above the valence-band top and 3.35 eV below the conduction-band bottom. It takes more than one electron at once (negative U), and there the charge +1 lies 0.39 eV higher. (0/−1) lies 0.99 eV above the valence-band top and 3.11 eV below the conduction-band bottom: its hole traps itself on and around one O (one with 1 N neighbour). That comes from the closed shell's own orbital, counted from the band edge, which avoids the self-interaction that spreads such a carrier. This level moves with that edge, so HSE06's shift is no part of its depth. A missing state could only deepen the acceptor level.", "At a charge of −1, it has 8 O at 2.13 to 2.58 Å, where Bi had 8 O at 2.29 to 2.63 Å. At a charge of +2, with one unpaired electron and 84% of the atoms' spin on two O, it has 6 O at 2.05 to 2.23 Å, where Bi had 8 O at 2.29 to 2.63 Å (of which 2 O are now 2.86 to 3.07 Å away), and lies 0.6 Å off the site, and one O atom has moved 1.5 Å towards the defect's site, and two O have formed a bond of 1.35 Å. At a charge of 0 the defect has the trapped hole. 50% of its orbital is on one O, with 46% in all on two more O nearby. The first O's bond to N, of 1.21 Å, lengthens by 0.03 Å.", "Formation energy, not settled: 0.52 eV with the Fermi level in mid-gap (0.09 eV at the valence-band top and −1.53 eV at the conduction-band bottom), with chemical potentials, counted from the elements at 0 K, of −5.95 eV for Mg and −3.24 eV for Bi, in equilibrium with N₂ gas at 1000 K and 1 bar, solid Bi₅O₇(NO₃) from the Materials Project and solid Mg(NO₃)₂ from the Materials Project. By these energies the crystal can't form from N₂ and O₂ at 1000 K and 1 bar (−1.03 eV for N and −1.10 eV for O), so the growth that needs the least of those gases is taken, whether or not it is the best. Where the energy is below zero, the defect would form until it had moved the Fermi level.", "At a charge of 0 the defect can capture an electron from the conduction-band bottom, which frees 3.11 eV. Its luminescence isn't settled, since its levels aren't, so these numbers are only for information. The atoms then move, by 4.4 amu^½ Å in mass-weighted distance, and give 0.97 eV to phonons, so the emission peaks at 2.14 eV. Of that relaxation, 0.36 eV is the correction for the cell's size, mostly for the ions' polarisation beyond it. The motion and its forces are only those within the cell. By the forces that set off that motion, the phonons' mean energy is 92 meV, and so the Huang–Rhys factor is 11. That makes the band 0.70 eV wide at half its height in the cold, and 0.72 eV at 300 K. The two states' parabolas cross 1.2 eV up, which is the classical barrier to capture without light. Any error in HSE06's gap passes into these energies.", "At a charge of +2 and 0 at least one starting structure didn't settle, or rearranged the whole cell, and is left out.", "These further numbers aren't settled. A state at a charge of +3 isn't counted, since this method can't put a further, loosely held hole on the same footing as the trapped first one. If it is counted, then by r²SCAN+rVV10's own states, at +3, +2, +1, 0 and −1, without the trapped one, (+3/+2) lies 0.29 eV above the valence-band top."]}, "run_times": {"this_property": ["Our DFT code, r²SCAN single point (24 atoms, 36 k-points): 14 s on 4 vCPUs (AMD EPYC).", "Our DFT code, r²SCAN single point (24 atoms, 150 k-points): 9 s on 16 vCPUs (AMD EPYC).", "Our DFT code, r²SCAN single point with band energies, 3 runs (24 atoms, 36 k-points): from 8 s (bands at 50 k-points) to 10 s (bands at 44 k-points) on 16 vCPUs (AMD EPYC), summing to 28 s.", "Our DFT code, HSE06 single point with band energies, 2 runs (24 atoms, 18 k-points): 50 s (bands at 1 k-point) and 61 s (bands at 3 k-points) on 16 vCPUs (Intel Xeon).", "Our DFT code, r²SCAN single point with band energies (24 atoms, 64 k-points, bands at 4 k-points): 25 s on 4 vCPUs (Intel Xeon).", "Our DFT code, r²SCAN DFPT Γ-point phonons, permittivity and Born charges with their ground state (24 atoms, 36 k-points, further k-points of its own for the field's response): 1.8 min on 16 vCPUs (Intel Xeon).", "Our DFT code, r²SCAN DFPT Γ-point phonons with their ground state (24 atoms, 120 k-points): 2.4 min on 16 vCPUs (Intel Xeon).", "pydefect, finite-size charge corrections, 26 runs: 2 to 7 s each on 4 vCPUs, summing to 79 s.", "Its runs, timed or not, include those on the perfect crystal, and any on an element, but not those behind its hull of competing phases."]}}